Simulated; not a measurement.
{"formula": "La2AlSi", "space_group": "P2_1/m", "property": "magnetic ground state among collinear orders", "method": {"name": "r²SCAN", "program": "dft", "known_error": "On metals with no moment on V to Ni or in an f shell in our tests, it told rightly whether a magnet has a net moment or is an antiferromagnet in 4 of 7, gave moments to 7 of 18 that have no magnetic order, and made weak magnets' moments several times too large. Its competing phases and elements may have used any of our builds. Put on one zero, their energies agreed within 0.13 meV per atom in nine of ten, but about one magnetic run in fifty ended in another state."}, "notes": ["The moments are spins alone, and a site's is that within a sphere whose radius is about 0.4 of its atom's shortest bond.", "A label such as La1 counts that element's sites, in the structure's order.", "r²SCAN can give a metal moments that are too large, or that the real one lacks, and can choose the wrong order."], "caution": "Some of these results are doubtful; see the notes after them.", "structure": {"cell": {"a": 6.234, "b": 4.164, "c": 9.024, "beta": 108.07}, "sites": [["La", "2e", 0.2076, 0.25, 0.4256], ["La", "2e", 0.7178, 0.25, 0.9317], ["Al", "2e", 0.6532, 0.25, 0.2806], ["Si", "2e", 0.1507, 0.25, 0.7852]], "relaxed_in": "r²SCAN", "starting_structure": "a calculated one from the Alexandria database"}, "values": {"magnetic_order": "antiferromagnetic", "kind_of_order_is_decided_in_this_method": true, "net_moment_μB_per_formula_unit": 0.0, "site_moments_μB": {"La1": [0.07, -0.07], "La2": [0.17, -0.17]}, "list_of_orders": [{"order": "the ground state's order", "energy_meV_per_magnetic_atom": -6.3}, {"order": "another order", "energy_meV_per_magnetic_atom": -3.4}, {"order": "parallel spins (0.1 μB on La)", "energy_meV_per_magnetic_atom": -2.8}, {"order": "parallel spins", "energy_meV_per_magnetic_atom": 0}]}, "ground_state": {"method": "r²SCAN", "program": "dft", "energy_above_hull_meV_per_atom": 0}, "notes_on_the_results": {"notes": ["By their coarse meshes of k-points, the list's energies can be several meV off.", "Spins are parallel out to 7.50 Å, and opposed in all of the La2–La2 pairs at 7.70 Å and in none at 8.33 Å. The spins form (001) layers 1.2 to 7.4 Å apart, two up and two down.", "This is the lowest state found from 27 collinear starts. The list's distances and energies, per magnetic atom, are from rougher runs with fewer k-points, on the structure relaxed from parallel spins. With the two compared states relaxed and with the full k-points, this state lies 8.6 meV per magnetic atom below the state that is the list's zero. The list leaves out further states, from +6.3 up. The atoms that count as magnetic here are half of the La."]}}